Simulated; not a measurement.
{"formula": "La8PSe4S3", "space_group": "R-3m", "property": "plasma frequency and Fermi velocity", "method": {"name": "r²SCAN+rVV10", "program": "The DFT code and BoltzTraP2 26.3.1", "known_error": "In our tests on 28 metals, its plasma frequencies missed the measured ones by 13% in the median and were mostly too high, most of all in the magnets Fe and FeSn, at 1.7 and 2.6 times the measured."}, "notes": ["BoltzTraP2 interpolated the bands from 3009 irreducible k-points. The sums over the Fermi surface are at 300 K, without spin–orbit coupling. The plasma frequency is Drude's, unscreened. All electrons are taken to have one mean free path λ, which isn't calculated. Correlations that make electrons heavier are left out."], "values": {"plasma_frequency_eV": 3.49, "rms_fermi_velocity_1e5_m_per_s": 5.16, "resistivity_times_mean_free_path_1e-16_ohm_m2": 21.9, "lowest_plasma_frequency_eV": 2.87, "highest_plasma_frequency_eV": 3.77, "resistivity_times_mean_free_path_along_best_axis_1e-16_ohm_m2": 19.3, "resistivity_times_mean_free_path_along_worst_axis_1e-16_ohm_m2": 29.9}, "structure": {"cell": {"a": 8.445, "c": 20.969}, "sites": [["La", "6c", 0, 0, 0.2561], ["La", "18h", 0.1657, 0.8343, 0.0772], ["P", "3a", 0, 0, 0], ["Se", "3b", 0, 0, 0.5], ["Se", "9d", 0.5, 0, 0.5], ["S", "9e", 0.5, 0, 0]], "relaxed_in": "r²SCAN+rVV10", "starting_structure": "a calculated one from the Alexandria database"}, "ground_state": {"method": "r²SCAN+rVV10", "program": "dft", "energy_above_hull_meV_per_atom": 0, "magnetic_order": "none"}, "notes_on_the_results": {"notes": ["The plasma frequency is 3.77 eV in the ab plane and 2.87 along c, with a root mean square of 3.49. On their own k-mesh, these sums have 0.47 states per eV and atom at the Fermi level.", "The resistivity times λ is 19.3 × 10⁻¹⁶ Ω m² in the ab plane and 29.9 along c, with a harmonic mean of 21.9."]}, "run_times": {"this_property": ["r²SCAN+rVV10 single point with band energies, 13 runs (16 atoms, 5×5×5 k-mesh): from 14 s (bands at 32 k-points) to 1.7 min (bands at 1,024 k-points) on 16 vCPUs (AMD EPYC), summing to 13 min.", "BoltzTraP2, band interpolation and Boltzmann transport, 6 runs (16 atoms, 8 bands): from 4 s (32 irreducible k-points) to 69 s (3,009 irreducible k-points) on 4 vCPUs (AMD EPYC), summing to 98 s.", "Together these used 3.5 vCPU-hours."]}}